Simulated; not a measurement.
{"molecule": "CrO2Cl(NH2)", "what": "How amidochlorodioxochromium ionises, takes up an electron and breaks into ions, in the gas", "formula": "H2ClCrNO2", "ligands": {"NH2": "amido"}, "about": "Each species is calculated as one molecule in vacuum, in its lowest form found. Molecules are chosen to fill series, and some have never been made.", "method": {"program": "PySCF 2.15.1, with density fitting. Our own code converges most of its orbitals, by direct minimisation, moves the atoms, and does some of its sums in a faster order.", "structures": "Relaxed in ωB97X-D3(BJ) and def2-TZVP (def2-SVP on C and H past 12 atoms), with core potentials beyond Kr, and with diffuse s and p functions for an anion. Differences of its forces gave the harmonic vibrations. Hirshfeld's charges and spins rest on spherical, spin-restricted Hartree–Fock atoms in their ground configurations, with fractional fillings.", "search": "A neutral's shapes, conformers and spins were searched with the learned potential OrbMol-v2, and then with DFT. Each ion was relaxed in its likely spins, first in def2-SVP, from the neutral's structure, from forms that the potential proposed and, with up to 8 atoms, from stretched and bent ones. It's the lowest form that any start reached, even if its bonds changed. Other isomers weren't searched for, and may lie lower.", "energies": "Differences of single points on those structures, with all electrons and scalar relativity (X2C), in x2c-TZVPPall with diffuse s, p and d functions (on H, x2c-TZVPall with a diffuse s). Each electronic state is the lowest found in ωB97X-D3(BJ), and the other methods start from it. Open shells are unrestricted, and so is a singlet where that was found to lower it. The main method is ωB97M-V, whose VV10 term is added after convergence, and B2GP-PLYP is a double hybrid. Each species has the spin that is lowest in ωB97M-V, unless all three other functionals put another lower. PBE0, and r²SCAN more so, tend to spread a hole or an extra electron too widely, which makes such ions too stable. An anion counts only if it holds its electron, in ωB97M-V and at its own structure, since the energy of one that doesn't depends on the basis.", "CCSD(T)": "On BHandHLYP's determinant of the same state, in x2c-QZVPPall with diffuse s to f functions (on H, x2c-TZVPPall with diffuse s and p). The empty orbitals are cut to the natural ones with fillings over about 10⁻⁴, and MP2 adds the rest. The valence is correlated, with the outer core of groups 1 to 12 and the filled d shell of groups 13 and 14. It isn't extrapolated to a complete basis.", "shared_terms": "Every method's value includes the same spin–orbit shift, from two-component X2C with Boettger's screening, in a split-valence basis, with 30% exact and 70% non-collinear Slater exchange, whose spin part is scaled where a transition metal's spin would otherwise change. In tests that scaling itself lowered a state by up to 0.14 eV (2% of an ionisation energy), and which states had it isn't recorded. The shift can also miss much of a degenerate level's lowering, which matters most in small radicals of heavy metals. Adiabatic values and thresholds are for 0 K, with the same unscaled zero-point energies. Vertical ones have none. An affinity is positive where the anion lies below the neutral.", "neutrals_whose_search_was_refined_in_PBE0-D3(BJ)_in_dft": ["CrO2Cl(NH2)", "CrO2(NH2)", "CrO2Cl", "NH2"]}, "checks_against_measurements": ["On 24 measured vertical ionisation energies of transition metals' compounds (d⁰ and d¹⁰ halides and oxides, metallocenes and two carbonyls), ωB97M-V is off by a mean of 0.22 eV (2.3%), which passes the limit of 5% that was set beforehand, as do its trends. It had no case like this one, so this counts as unchecked.", "On 23 measured adiabatic ionisation energies of transition metals' compounds (small oxides, carbonyls, Cp compounds and three monofluorides), ωB97M-V is off by a mean of 0.22 eV (2.9%), which passes the limit of 5% that was set beforehand, as do its trends. It had no case like this one, so this counts as unchecked.", "On 36 measured adiabatic electron affinities of transition metals' compounds (mostly oxides and carbonyls, with only two halides), ωB97M-V is off by a mean of 0.20 eV (9.8%), which passes the limit of 12% that was set beforehand, as do its trends. It had no case like this one, so this counts as unchecked.", "On 14 measured vertical detachment energies (two thirds of them of metal halides' closed-shell anions), ωB97M-V is off by a mean of 0.13 eV (2.7%), but that is too few to judge. It gave no value for 1 more. Its mean signed error is -2.0%, and its largest is 0.22 eV. Its differences between related molecules are 17% off, and 5 of the 5 that are clearly not zero have the right sign. The other methods' mean errors are PBE0-D3(BJ) 11.1% on 14, r²SCAN-D4 15.0% on 14, B2GP-PLYP-D3(BJ) 5.4% on 14, CCSD(T) 1.2% on 14.", "On 16 measured thresholds of dissociative ionisation (of halomethanes, three hydrides and three carbonyls), ωB97M-V is off by a mean of 0.25 eV (2.1%), which passes the limit of 3% that was set beforehand, as do its trends. It had no case like this one, so this counts as unchecked.", "Vertical affinities and the other thresholds have no check of their own."], "check_of_the_search": "120 of these molecules, of up to 25 atoms, were drawn at random and calculated again from other starts, with twice the search. Of 63 main-group ones, 59 kept their ionisation energies and adiabatic affinity within 0.05 eV (about 0.5% of an ionisation energy), and in 1 a value changed by over 0.2 eV or only one search found the ion. Of 57 with a transition metal, 54 kept their ionisation energies and adiabatic affinity within 0.05 eV (about 0.5% of an ionisation energy), and in none a value changed by over 0.2 eV or only one search found the ion.", "check_in_a_second_code": "Psi4 1.11 repeated ωB97M-V's single points for 56 small molecules drawn at random, from its own first guess and with no search for the electronic state. Of 99 adiabatic ionisation energies and affinities, 88 agree within 0.02 eV (about 0.2% of an ionisation energy, or 1% of an affinity), and 9 differ by over 0.1 eV. In 8 of those Psi4's total energies are the higher, as they would be if it stopped in a higher state. The median difference is 0.3 meV. ", "doubts": ["Some of these results are doubtful; see the notes after them."], "ionisation": {"vertical_ionisation_energy": {"eV": {"ωB97M-V": 10.79, "PBE0-D3(BJ)": 10.62, "r²SCAN-D4": 10.51, "B2GP-PLYP-D3(BJ)": 13.77, "CCSD(T)": 11.07}, "agreement": "They agree on its sign, and span 3.26 eV (30% of ωB97M-V's).", "of_which_eV": {"spin–orbit": 0.0}}, "adiabatic_ionisation_energy": {"eV": {"ωB97M-V": 10.33, "PBE0-D3(BJ)": 10.26, "r²SCAN-D4": 10.2, "B2GP-PLYP-D3(BJ)": 13.37, "CCSD(T)": 10.64}, "agreement": "They agree on its sign, and span 3.17 eV (31% of ωB97M-V's).", "of_which_eV": {"zero-point": -0.05, "spin–orbit": 0.0}}, "the_ion's_relaxation_from_the_neutral's_structure_in_ωB97M-V_eV": -0.41, "the_orbital_that_is_emptied_in_ωB97M-V": {"percent_on": {"N 2p": 52, "Cl 3p": 34, "O 2p": 10}, "rms_radius_Å": 1.9, "without_that_electron_it_is_a": "doublet"}}, "attachment": {"vertical_electron_affinity": {"eV": {"ωB97M-V": 2.48, "PBE0-D3(BJ)": 2.26, "r²SCAN-D4": 1.72, "B2GP-PLYP-D3(BJ)": 0.79, "CCSD(T)": 1.82}, "agreement": "They agree on its sign, and span 1.69 eV (68% of ωB97M-V's).", "of_which_eV": {"spin–orbit": 0.0}}, "adiabatic_electron_affinity": {"eV": {"ωB97M-V": 3.17, "PBE0-D3(BJ)": 2.97, "r²SCAN-D4": 2.55, "B2GP-PLYP-D3(BJ)": 1.06, "CCSD(T)": 2.62}, "agreement": "They agree on its sign, and span 2.11 eV (67% of ωB97M-V's).", "of_which_eV": {"zero-point": 0.06, "spin–orbit": 0.0}}, "anion's_vertical_detachment_energy": {"eV": {"ωB97M-V": 4.13, "PBE0-D3(BJ)": 3.91, "r²SCAN-D4": 3.35, "B2GP-PLYP-D3(BJ)": 1.74, "CCSD(T)": 3.41}, "agreement": "They agree on its sign, and span 2.39 eV (58% of ωB97M-V's).", "of_which_eV": {"spin–orbit": 0.0}}, "the_ion's_relaxation_from_the_neutral's_structure_in_ωB97M-V_eV": -0.63, "the_extra_electron's_orbital_in_the_relaxed_anion_in_ωB97M-V": {"percent_on": {"Cr 3d": 64, "O 2p": 19, "Cl 3p": 8, "beyond the free atoms' filled and partly filled shells": 5}, "rms_radius_Å": 1.3, "without_that_electron_it_is_a": "singlet"}}, "breaking": {"a_threshold_is": "The least energy that an electron has to bring, for two parts at rest in their lowest forms. An ion can appear later than that, since no barrier or rate of breaking is calculated, and attachment happens only at the molecule's resonances, which aren't calculated either. A negative threshold means that the step gives out energy. To break a bond into neutrals or an ion pair, an electron usually has to excite the molecule first, which can take several eV more than the energy given. Only the breaks that are listed were calculated, and another, such as one within a ligand or the loss of H2 or HX, may need less.", "breaks": [{"parts": [{"species": "CrOCl(NH2)", "name": "amidochlorooxochromium", "spins": {"CrOCl(NH2)": "triplet", "CrOCl(NH2)⁺": "doublet", "CrOCl(NH2)⁻": "quartet"}, "in_ωB97M-V_eV": {"adiabatic ionisation energy": 9.28, "adiabatic electron affinity": 2.21}}, {"species": "O", "name": "oxygen atom", "spins": {"O": "triplet", "O⁺": "quartet", "O⁻": "doublet"}, "in_ωB97M-V_eV": {"adiabatic ionisation energy": 13.79, "adiabatic electron affinity": 1.47}}], "thresholds": [{"bond dissociation energy at 0 K": "CrO2Cl(NH2) → CrOCl(NH2) + O", "eV": {"ωB97M-V": 3.91, "PBE0-D3(BJ)": 4.07, "r²SCAN-D4": 5.17, "B2GP-PLYP-D3(BJ)": 6.16, "CCSD(T)": 4.99}, "agreement": "They agree on its sign, and span 2.25 eV (58% of ωB97M-V's).", "of_which_eV": {"zero-point": -0.16, "spin–orbit": 0.0}}, {"dissociative ionisation": "e⁻ + CrO2Cl(NH2) → CrOCl(NH2)⁺ + O + 2 e⁻", "eV": {"ωB97M-V": 13.19, "PBE0-D3(BJ)": 13.2, "r²SCAN-D4": 13.94, "B2GP-PLYP-D3(BJ)": 15.76, "CCSD(T)": 14.15}, "agreement": "They agree on its sign, and span 2.57 eV (19% of ωB97M-V's).", "of_which_eV": {"zero-point": -0.15, "spin–orbit": 0.0}, "dissociation_energy_of_CrO2Cl(NH2)⁺_into_these_in_ωB97M-V_eV": 2.85}, {"dissociative ionisation": "e⁻ + CrO2Cl(NH2) → CrOCl(NH2) + O⁺ + 2 e⁻", "eV": {"ωB97M-V": 17.69, "PBE0-D3(BJ)": 17.9, "r²SCAN-D4": 18.86, "B2GP-PLYP-D3(BJ)": 19.8, "CCSD(T)": 18.5}, "agreement": "They agree on its sign, and span 2.11 eV (12% of ωB97M-V's).", "of_which_eV": {"zero-point": -0.16, "spin–orbit": 0.0}, "dissociation_energy_of_CrO2Cl(NH2)⁺_into_these_in_ωB97M-V_eV": 7.36}, {"dissociative attachment": "e⁻ + CrO2Cl(NH2) → CrOCl(NH2)⁻ + O", "eV": {"ωB97M-V": 1.69, "PBE0-D3(BJ)": 1.97, "r²SCAN-D4": 3.34, "B2GP-PLYP-D3(BJ)": 4.32, "CCSD(T)": 3.02}, "agreement": "They agree on its sign, and span 2.63 eV (156% of ωB97M-V's).", "of_which_eV": {"zero-point": -0.2, "spin–orbit": 0.0}, "dissociation_energy_of_CrO2Cl(NH2)⁻_into_these_in_ωB97M-V_eV": 4.86}, {"dissociative attachment": "e⁻ + CrO2Cl(NH2) → CrOCl(NH2) + O⁻", "eV": {"ωB97M-V": 2.44, "PBE0-D3(BJ)": 2.71, "r²SCAN-D4": 3.68, "B2GP-PLYP-D3(BJ)": 4.78, "CCSD(T)": 3.6}, "agreement": "They agree on its sign, and span 2.34 eV (96% of ωB97M-V's).", "of_which_eV": {"zero-point": -0.16, "spin–orbit": 0.0}, "dissociation_energy_of_CrO2Cl(NH2)⁻_into_these_in_ωB97M-V_eV": 5.6}, {"ion pair": "e⁻ + CrO2Cl(NH2) → CrOCl(NH2)⁺ + O⁻ + e⁻", "eV": {"ωB97M-V": 11.72, "PBE0-D3(BJ)": 11.84, "r²SCAN-D4": 12.45, "B2GP-PLYP-D3(BJ)": 14.39, "CCSD(T)": 12.75}, "agreement": "They agree on its sign, and span 2.67 eV (23% of ωB97M-V's).", "of_which_eV": {"zero-point": -0.15, "spin–orbit": 0.0}}]}, {"parts": [{"species": "CrO2(NH2)", "name": "amidodioxochromium", "spins": {"CrO2(NH2)": "doublet", "CrO2(NH2)⁺": "singlet", "CrO2(NH2)⁻": "triplet"}, "in_ωB97M-V_eV": {"adiabatic ionisation energy": 9.76, "adiabatic electron affinity": 2.35}}, {"species": "Cl", "name": "chlorine atom", "spins": {"Cl": "doublet", "Cl⁺": "triplet", "Cl⁻": "singlet"}, "in_ωB97M-V_eV": {"adiabatic ionisation energy": 12.99, "adiabatic electron affinity": 3.59}}], "thresholds": [{"bond dissociation energy at 0 K": "CrO2Cl(NH2) → CrO2(NH2) + Cl", "eV": {"ωB97M-V": 2.87, "PBE0-D3(BJ)": 3.02, "r²SCAN-D4": 3.48, "B2GP-PLYP-D3(BJ)": 5.49, "CCSD(T)": 3.4}, "agreement": "They agree on its sign, and span 2.62 eV (91% of ωB97M-V's).", "of_which_eV": {"zero-point": -0.08, "spin–orbit": -0.04}}, {"dissociative ionisation": "e⁻ + CrO2Cl(NH2) → CrO2(NH2)⁺ + Cl + 2 e⁻", "eV": {"ωB97M-V": 12.63, "PBE0-D3(BJ)": 12.72, "r²SCAN-D4": 12.85, "B2GP-PLYP-D3(BJ)": 12.54, "CCSD(T)": 12.58}, "agreement": "They agree on its sign, and span 0.31 eV (2% of ωB97M-V's).", "of_which_eV": {"zero-point": -0.04, "spin–orbit": -0.04}, "dissociation_energy_of_CrO2Cl(NH2)⁺_into_these_in_ωB97M-V_eV": 2.3}, {"dissociative ionisation": "e⁻ + CrO2Cl(NH2) → CrO2(NH2) + Cl⁺ + 2 e⁻", "eV": {"ωB97M-V": 15.86, "PBE0-D3(BJ)": 16.0, "r²SCAN-D4": 16.51, "B2GP-PLYP-D3(BJ)": 18.38, "CCSD(T)": 16.3}, "agreement": "They agree on its sign, and span 2.52 eV (16% of ωB97M-V's).", "of_which_eV": {"zero-point": -0.08, "spin–orbit": -0.01}, "dissociation_energy_of_CrO2Cl(NH2)⁺_into_these_in_ωB97M-V_eV": 5.53}, {"dissociative attachment": "e⁻ + CrO2Cl(NH2) → CrO2(NH2)⁻ + Cl", "eV": {"ωB97M-V": 0.52, "PBE0-D3(BJ)": 0.8, "r²SCAN-D4": 1.65, "B2GP-PLYP-D3(BJ)": 2.63, "CCSD(T)": 1.38}, "agreement": "They agree on its sign, and span 2.11 eV (406% of ωB97M-V's).", "of_which_eV": {"zero-point": -0.14, "spin–orbit": -0.04}, "dissociation_energy_of_CrO2Cl(NH2)⁻_into_these_in_ωB97M-V_eV": 3.68}, {"dissociative attachment": "e⁻ + CrO2Cl(NH2) → CrO2(NH2) + Cl⁻", "eV": {"ωB97M-V": -0.71, "PBE0-D3(BJ)": -0.5, "r²SCAN-D4": -0.09, "B2GP-PLYP-D3(BJ)": 1.99, "CCSD(T)": -0.12}, "agreement": "They disagree on its sign, and span 2.70 eV (380% of ωB97M-V's).", "of_which_eV": {"zero-point": -0.08, "spin–orbit": 0.0}, "dissociation_energy_of_CrO2Cl(NH2)⁻_into_these_in_ωB97M-V_eV": 2.45}, {"ion pair": "e⁻ + CrO2Cl(NH2) → CrO2(NH2)⁺ + Cl⁻ + e⁻", "eV": {"ωB97M-V": 9.05, "PBE0-D3(BJ)": 9.2, "r²SCAN-D4": 9.28, "B2GP-PLYP-D3(BJ)": 9.03, "CCSD(T)": 9.06}, "agreement": "They agree on its sign, and span 0.25 eV (3% of ωB97M-V's).", "of_which_eV": {"zero-point": -0.04, "spin–orbit": 0.0}}]}, {"parts": [{"species": "CrO2Cl", "name": "chlorodioxochromium", "spins": {"CrO2Cl": "doublet", "CrO2Cl⁺": "singlet", "CrO2Cl⁻": "triplet"}, "in_ωB97M-V_eV": {"adiabatic ionisation energy": 10.81, "adiabatic electron affinity": 3.62}}, {"species": "NH2", "name": "amino radical", "spins": {"NH2": "doublet", "NH2⁺": "triplet", "NH2⁻": "singlet"}, "in_ωB97M-V_eV": {"adiabatic ionisation energy": 11.11, "adiabatic electron affinity": 0.67}}], "thresholds": [{"bond dissociation energy at 0 K": "CrO2Cl(NH2) → CrO2Cl + NH2", "eV": {"ωB97M-V": 2.7, "PBE0-D3(BJ)": 2.8, "r²SCAN-D4": 3.16, "B2GP-PLYP-D3(BJ)": 6.1, "CCSD(T)": 3.44}, "agreement": "They agree on its sign, and span 3.40 eV (126% of ωB97M-V's).", "of_which_eV": {"zero-point": -0.23, "spin–orbit": 0.0}}, {"dissociative ionisation": "e⁻ + CrO2Cl(NH2) → CrO2Cl⁺ + NH2 + 2 e⁻", "eV": {"ωB97M-V": 13.52, "PBE0-D3(BJ)": 13.52, "r²SCAN-D4": 13.5, "B2GP-PLYP-D3(BJ)": 13.23, "CCSD(T)": 13.52}, "agreement": "They agree on its sign, and span 0.29 eV (2% of ωB97M-V's).", "of_which_eV": {"zero-point": -0.2, "spin–orbit": 0.0}, "dissociation_energy_of_CrO2Cl(NH2)⁺_into_these_in_ωB97M-V_eV": 3.19}, {"dissociative ionisation": "e⁻ + CrO2Cl(NH2) → CrO2Cl + NH2⁺ + 2 e⁻", "eV": {"ωB97M-V": 13.81, "PBE0-D3(BJ)": 13.9, "r²SCAN-D4": 14.24, "B2GP-PLYP-D3(BJ)": 17.18, "CCSD(T)": 14.57}, "agreement": "They agree on its sign, and span 3.37 eV (24% of ωB97M-V's).", "of_which_eV": {"zero-point": -0.29, "spin–orbit": 0.0}, "dissociation_energy_of_CrO2Cl(NH2)⁺_into_these_in_ωB97M-V_eV": 3.48}, {"dissociative attachment": "e⁻ + CrO2Cl(NH2) → CrO2Cl⁻ + NH2", "eV": {"ωB97M-V": -0.92, "PBE0-D3(BJ)": -0.72, "r²SCAN-D4": 0.04, "B2GP-PLYP-D3(BJ)": 1.12, "CCSD(T)": -0.02}, "agreement": "They disagree on its sign, and span 2.04 eV (222% of ωB97M-V's).", "of_which_eV": {"zero-point": -0.25, "spin–orbit": 0.0}, "dissociation_energy_of_CrO2Cl(NH2)⁻_into_these_in_ωB97M-V_eV": 2.25}, {"dissociative attachment": "e⁻ + CrO2Cl(NH2) → CrO2Cl + NH2⁻", "eV": {"ωB97M-V": 2.03, "PBE0-D3(BJ)": 2.26, "r²SCAN-D4": 2.63, "B2GP-PLYP-D3(BJ)": 5.45, "CCSD(T)": 2.72}, "agreement": "They agree on its sign, and span 3.42 eV (168% of ωB97M-V's).", "of_which_eV": {"zero-point": -0.24, "spin–orbit": 0.0}, "dissociation_energy_of_CrO2Cl(NH2)⁻_into_these_in_ωB97M-V_eV": 5.2}, {"ion pair": "e⁻ + CrO2Cl(NH2) → CrO2Cl⁻ + NH2⁺ + e⁻", "eV": {"ωB97M-V": 10.19, "PBE0-D3(BJ)": 10.38, "r²SCAN-D4": 11.12, "B2GP-PLYP-D3(BJ)": 12.2, "CCSD(T)": 11.11}, "agreement": "They agree on its sign, and span 2.01 eV (20% of ωB97M-V's).", "of_which_eV": {"zero-point": -0.31, "spin–orbit": 0.0}}]}], "notes": ["In ωB97M-V the lowest dissociative ionisation here is e⁻ + CrO2Cl(NH2) → CrO2(NH2)⁺ + Cl + 2 e⁻, at 12.63 eV. It's the lowest in the other methods too.", "In ωB97M-V the lowest dissociative attachment here is e⁻ + CrO2Cl(NH2) → CrO2Cl⁻ + NH2, at -0.92 eV. Another is lower in r²SCAN-D4 and CCSD(T)."]}, "structures": [{"species": "CrO2Cl(NH2)", "spin": "singlet", "in_ωB97X-D3(BJ)": {"parts": [{"part": "Cr", "count": 1, "Hirshfeld_charge_e": 0.72}, {"part": "O", "count": 2, "distances_Å": {"Cr–O": 1.539}, "Hirshfeld_charge_e": -0.27}, {"part": "Cl", "count": 1, "distances_Å": {"Cr–Cl": 2.143}, "Hirshfeld_charge_e": -0.2}, {"part": "NH2", "count": 1, "distances_Å": {"Cr–N": 1.771}, "Hirshfeld_charge_e": 0.02}], "angles_degrees": {"Cl–Cr–N": [110], "Cl–Cr–O": [109], "N–Cr–O": [109], "O–Cr–O": [112]}, "zero_point_energy_eV": 0.956, "harmonic_wavenumbers_cm⁻¹": "194 219 274 288 382 435 458 534 713 806 1152 1158 1535 3579 3694", "atoms_Å": "Cr 0.000 0.000 0.000; O -1.232 -0.563 -0.730; O 0.974 -1.111 0.431; Cl -0.654 1.066 1.740; N 0.850 1.103 -1.094; H 0.394 1.548 -1.878; H 1.858 1.174 -1.117"}}, {"species": "CrO2Cl(NH2)⁺", "spin": "doublet", "⟨S²⟩_in_ωB97M-V": 0.77, "starts_relaxed": {"by the learned potential": 26, "by DFT": 10}, "in_ωB97X-D3(BJ)": {"parts": [{"part": "Cr", "count": 1, "Hirshfeld_charge_e": 0.83, "Hirshfeld_spin": -0.14}, {"part": "O", "count": 2, "distances_Å": {"Cr–O": 1.522}, "Hirshfeld_charge_e": -0.15, "Hirshfeld_spin": 0.06}, {"part": "Cl", "count": 1, "distances_Å": {"Cr–Cl": 2.06}, "Hirshfeld_charge_e": 0.04, "Hirshfeld_spin": 0.1}, {"part": "NH2", "count": 1, "distances_Å": {"Cr–N": 1.971}, "Hirshfeld_charge_e": 0.43, "Hirshfeld_spin": 0.91}], "angles_degrees": {"Cl–Cr–N": [107], "Cl–Cr–O": [114], "N–Cr–O": [105], "O–Cr–O": [110]}, "zero_point_energy_eV": 0.909, "harmonic_wavenumbers_cm⁻¹": "113 116 200 230 235 392 547 559 692 728 1163 1178 1534 3440 3542", "atoms_Å": "Cr 0.000 0.000 0.000; O -1.211 -0.599 -0.700; O 0.963 -1.103 0.414; Cl -0.465 1.326 1.507; N 0.952 1.018 -1.393; H 0.487 1.485 -2.177; H 1.967 1.155 -1.406"}}, {"species": "CrO2Cl(NH2)⁻", "spin": "doublet", "⟨S²⟩_in_ωB97M-V": 0.77, "starts_relaxed": {"by the learned potential": 26, "by DFT": 10}, "in_ωB97X-D3(BJ)": {"parts": [{"part": "Cr", "count": 1, "Hirshfeld_charge_e": 0.56, "Hirshfeld_spin": 1.01}, {"part": "O", "count": 2, "distances_Å": {"Cr–O": 1.579}, "Hirshfeld_charge_e": -0.44, "Hirshfeld_spin": -0.03}, {"part": "Cl", "count": 1, "distances_Å": {"Cr–Cl": 2.255}, "Hirshfeld_charge_e": -0.38, "Hirshfeld_spin": 0.04}, {"part": "NH2", "count": 1, "distances_Å": {"Cr–N": 1.895}, "Hirshfeld_charge_e": -0.29, "Hirshfeld_spin": 0.02}], "angles_degrees": {"Cl–Cr–N": [97], "Cl–Cr–O": [110, 113], "N–Cr–O": [108, 110], "O–Cr–O": [117]}, "zero_point_energy_eV": 0.901, "harmonic_wavenumbers_cm⁻¹": "127 169 196 240 274 338 424 556 653 776 1048 1052 1548 3518 3610", "atoms_Å": "Cr 0.000 0.000 0.000; O -1.439 -0.390 -0.517; O 0.997 -1.185 0.314; Cl -0.060 1.448 1.727; N 0.785 1.182 -1.256; H 1.289 0.700 -1.992; H 1.445 1.791 -0.781"}}], "notes_on_the_results": {"doubts": ["ωB97M-V is 1.33 eV from CCSD(T) for e⁻ + CrO2Cl(NH2) → CrOCl(NH2)⁻ + O (and over 0.35 eV for the adiabatic electron affinity, the vertical electron affinity, the anion's vertical detachment energy and 14 more thresholds), so the main value is unsure.", "CCSD(T) is unsure, since its triples move it by 2.28 eV for e⁻ + CrO2Cl(NH2) → CrOCl(NH2)⁻ + O (and over 0.6 eV for the adiabatic electron affinity, the vertical electron affinity, the anion's vertical detachment energy and 14 more thresholds).", "The double hybrid lies 3.04 eV outside the other functionals' range for the adiabatic ionisation energy (and over 0.6 eV for the vertical electron affinity, the adiabatic electron affinity, the anion's vertical detachment energy, the vertical ionisation energy and 15 thresholds). Either side may be wrong, as where one determinant describes a species badly.", "In the reference determinant of CCSD(T), CrO2Cl(NH2)⁺ is a mixture of spins (⟨S²⟩ is 1.25, against 0.75 for a pure doublet), which makes CCSD(T) and B2GP-PLYP-D3(BJ) less sure.", "In the reference determinant of B2GP-PLYP-D3(BJ), CrO2Cl(NH2)⁻ is a mixture of spins (⟨S²⟩ is 1.18, against 0.75 for a pure doublet), which makes B2GP-PLYP-D3(BJ) less sure.", "In the reference determinant of B2GP-PLYP-D3(BJ), CrOCl(NH2) is a mixture of spins (⟨S²⟩ is 2.20, against 2.00 for a pure triplet), which makes B2GP-PLYP-D3(BJ) less sure.", "In ωB97M-V, CrOCl(NH2)⁺ is a mixture of spins (⟨S²⟩ is 1.30, against 0.75 for a pure doublet), and no energy is corrected for that.", "In the reference determinant of CCSD(T), CrO2(NH2) is a mixture of spins (⟨S²⟩ is 0.96, against 0.75 for a pure doublet), which makes CCSD(T) and B2GP-PLYP-D3(BJ) less sure.", "In the reference determinant of CCSD(T), CrO2Cl is a mixture of spins (⟨S²⟩ is 1.23, against 0.75 for a pure doublet), which makes CCSD(T) and B2GP-PLYP-D3(BJ) less sure.", "In the reference determinant of CCSD(T), CrO2Cl(NH2)⁺ at the neutral's structure is a mixture of spins (⟨S²⟩ is 1.40, against 0.75 for a pure doublet), which makes CCSD(T) and B2GP-PLYP-D3(BJ) less sure."]}, "run_times": ["ωB97X-D3(BJ) relaxations of a neutral species, with its vibrations, and its single points in four functionals and with spin–orbit coupling, and its ions at that structure, its Hartree–Fock orbitals and its dipole in small fields, in PySCF, 7 runs (1 to 7 atoms): 20 to 1,401 s each on 4 vCPUs (AMD EPYC).", "CCSD(T) in a quadruple-zeta basis, in PySCF, 24 runs (4 to 7 atoms): 79 to 3,086 s each on 16 vCPUs (AMD EPYC, Intel Xeon).", "search over the ions' shapes, conformers and spins, with the learned potential OrbMol-v2, 5 runs (3 to 7 atoms): 16 to 57 s each on 4 vCPUs (AMD EPYC).", "ωB97X-D3(BJ) relaxations of a cation, with its vibrations, and its single points in four functionals and with spin–orbit coupling, in PySCF, 7 runs (1 to 7 atoms): 7 to 1,435 s each on 4 vCPUs (AMD EPYC, Intel Xeon).", "ωB97X-D3(BJ) relaxations of an anion, with its vibrations, and its single points in four functionals and with spin–orbit coupling, in PySCF, 7 runs (1 to 7 atoms): 10 to 1,607 s each on 4 vCPUs (AMD EPYC, Intel Xeon).", "search over shapes, conformers and spins, with the learned potential OrbMol-v2 (6 atoms): 39 s on 4 vCPUs (AMD EPYC).", "CCSD(T) in a quadruple-zeta basis, in PySCF, 9 runs (1 to 3 atoms): 5 to 10 s each on 4 vCPUs (AMD EPYC)."]}